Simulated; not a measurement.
{"formula": "EuFe2P2", "space_group": "I4/mmm", "property": "Bader charges", "method": {"name": "r²SCAN, with Bader's analysis of the density", "program": "our DFT code", "known_error": "In our tests on over 100 crystals, our DFT code's and VASP's mean charges of an element differed by 0.01 e in the median, and by about 0.3 e at most, in perchlorates, where our DFT code's match a calculation with all the electrons."}, "notes": ["A Bader charge is not an oxidation state: in a salt it's usually smaller, and in an alloy it also counts how the atoms share the space.", "Our own script averages the atoms' charges, and gives any maximum of the density on a bond between two like atoms of a non-metal or metalloid to those atoms.", "Electrons between the atoms, as in an electride, count as an atom's unless the density has a maximum there.", "The remaining notes are on the crystal's structure and ground state.", "r²SCAN can make the volume of a compound of divalent Eu 5% too small.", "r²SCAN puts europium's filled 4f states too high, which often closes a gap.", "In square sheets of Fe in tetrahedra, r²SCAN gives moments that are too large, and often a gap. Real crystals with such sheets are mostly metals, with smaller moments or, as in FeSe and LiFeAs, no magnetic order.", "r²SCAN can give a metal moments that are too large, or that the real one lacks, and can choose the wrong order."], "caution": "The crystal's structure or ground state is in some doubt; see the notes after the results.", "values": {"mean_charges_e": {"Eu": 1.41, "Fe": 0.43, "P": -1.14}, "mean_basin_volumes_Å3": {"Eu": 18.9, "Fe": 11.5, "P": 20.5}}, "structure": {"cell": {"a": 3.811, "c": 11.41}, "sites": [["Eu", "2a", 0, 0, 0], ["Fe", "4d", 0, 0.5, 0.25], ["P", "4e", 0, 0, 0.3576]], "relaxed_in": "r²SCAN", "starting_structure": "a calculated one from the Materials Project"}, "ground_state": {"method": "r²SCAN", "program": "our DFT code", "energy_above_hull_meV_per_atom": 0, "magnetic_order": "antiferromagnetic"}, "notes_on_the_results": {"notes": ["The remaining notes are on the crystal's structure and ground state.", "In its magnetic order, a distortion strains the crystal by up to 1.2%, which is averaged out in the structure that is given."]}, "run_times": {"this_property": ["Our DFT code, r²SCAN single point with Bader charges (10 atoms, 560 k-points, spin-polarised): 40 s on 16 vCPUs (AMD EPYC)."]}}